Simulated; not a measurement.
{"conductor": "RuAl (CsCl type)", "boundary": "Σ9 (221)[1-10] symmetric tilt boundary", "disorientation_deg": 38.9, "guest": "Cl in place of Al", "series": ["The resistance that guests add to the Σ9 (221)[1-10] symmetric tilt boundary of RuAl (CsCl type)", "The resistance that Cl adds to conductors' grain boundaries"], "method": "Landauer transmission at zero bias between two semi-infinite perfect crystals, from plane-wave PAW DFT in our DFT code, in r²SCAN, PBEsol and LAK (the meta-GGA of Lebeda, Aschebrock and Kümmel), all on one structure. The junction's potential comes from a slab of 97 atoms, with about 15 Å or more of each crystal, k-points that span 38 Å or more, a Gaussian smearing of 0.1 eV and no search for lower electronic states. Each crystal's potential comes from a bulk run of its own. The plane waves fade out smoothly around 450 eV in r²SCAN, 390 eV in PBEsol and 570 eV in LAK. The conductance per area, G, is averaged over the electrons' energies at 300 K, with the atoms at rest, and is summed over 643 inequivalent k-points in r²SCAN, which the program refined. With G₁ and G₂ the perfect crystals' ballistic conductances, the specific resistance is 1/G − (1/G₁ + 1/G₂)/2, a formula that takes the arriving electrons' directions to be randomised. 1 fΩ m² is 10⁻¹⁵ Ω m². Those sizes and methods are of the cell with 3.75 guests per nm². The clean boundary has the same cutoffs, in its own repeat.", "structure_found_by": "The clean boundary is flat, ordered and at 0 K. 1,009 trials on interatomic potentials, ranked by the learned potential PET-MAD, proposed its forms, at the crystal's own composition. r²SCAN relaxed the best in a periodic bicrystal, whose boundaries are about 12 Å apart, and this is the lowest that ended soundly, or the simplest that ties with it. It was then set between two perfect crystals at r²SCAN's lattice, which were held at the offset of that bicrystal's grains, and r²SCAN relaxed the 19 Å between them again, in a slab with about 7 Å or more of each. At 1.25 guests per nm², a learned potential proposed the guest's sites, r²SCAN relaxed 5 of them, and the lowest sound one was taken. Each denser cell starts from that site in a smaller repeat, with no new search, so it needn't be the lowest form at its coverage, and whether it would form wasn't calculated. Every cell was relaxed as a bicrystal with guests at one of its two boundaries, whose grains could part and slide, and then between perfect crystals as the clean one was. The guests are an ordered array, and not a random one. The dilute guest had no moment over 0.1 μB, so no cell has spin.", "tests": "On 15 ordered grain boundaries in 11 conductors, 25 Å of each crystal in the slab changed the resistance by at most 0.5%. Relaxing a region about 10 Å thicker around each of those boundaries changed its resistance by at most 2%. As a second code, SIESTA with TBtrans repeated 200 of our smaller ordered boundaries in PBEsol, on the same structures and by the same formula. Of those, 95 had a guest, and 183 were drawn at random. It gave no result on 2 more. Our DFT code's whole resistance differed from SIESTA's by a median 1.3%, and by at most 20%. In seven null tests, in which the guest was the host's own atom in a shaken supercell, the resistance came within 1.5% of the clean boundary's, and our margin for a real change is twice that. Without the refined run, what the guests add in the main method moved by a median 0.2% of the clean boundary's resistance, and by at most 3%, in 51 cells of 19 cases. A null test at copper's coherent twin was then 3.6% off, so without that run the margin is 7% at a boundary that reflects under a tenth.", "lab_check": "We found no usable measurement of what a known amount of an impurity adds to a boundary's resistance. On elemental metals' clean boundaries this method missed its lab check, as in earlier studies, since real polycrystals resisted up to several times as much.", "the_dilute_site": {"about": "In r²SCAN, PBEsol and RPBE, on r²SCAN's structures, scaled to each method's lattice, at a fixed length and at 0 K. A negative energy favours the boundary over the guest's lowest such site in the bulk. In 20 tests, twice the area moved such an energy by about 0.04 eV on average (3 to 6% of the mean size), and by 0.2 eV at most. The lab check above isn't of these energies.", "sort": "in place of Al", "distance_from_the_boundary's_plane_A": 0.67, "segregation_energy_eV": {"r²SCAN": -1.19, "PBEsol": -0.87, "RPBE": -1.09}}, "by_coverage": [{"guests_per_nm2": 1.25, "guests'_spacing_along_their_rows_and_between_those_A": [8.9, 8.9], "doubts": ["Some of these results are doubtful; see the notes after them."], "results": {"r²SCAN": {"specific_resistance_fOhm_m2": 1.12, "conductance_per_fOhm_m2": 0.5416, "perfect_crystal's_ballistic_conductance_per_fOhm_m2": 1.38, "percent_of_channels_reflected": 60.7, "program's_estimate_of_the_k_sum's_error_in_the_conductance_percent": 0.8}, "PBEsol": {"specific_resistance_fOhm_m2": 1.04, "conductance_per_fOhm_m2": 0.567, "perfect_crystal's_ballistic_conductance_per_fOhm_m2": 1.38, "percent_of_channels_reflected": 58.8, "program's_estimate_of_the_k_sum's_error_in_the_conductance_percent": 0.7}, "LAK": {"specific_resistance_fOhm_m2": 1.23, "conductance_per_fOhm_m2": 0.5106, "perfect_crystal's_ballistic_conductance_per_fOhm_m2": 1.37, "percent_of_channels_reflected": 62.9, "program's_estimate_of_the_k_sum's_error_in_the_conductance_percent": 0.7}}, "clean_boundary's_specific_resistance_fOhm_m2": {"r²SCAN": 0.85, "PBEsol": 0.819, "LAK": 0.901}, "added_resistance_fOhm_m2": {"r²SCAN": 0.271, "PBEsol": 0.219, "LAK": 0.33}, "added_as_percent_of_the_clean": {"r²SCAN": 32, "PBEsol": 27, "LAK": 37}, "agreement": "All 3 methods with a value have it raise the resistance, by 27% to 37%.", "in_r²SCAN": {"guest's_neighbours_within_1.25_times_its_shortest_bonds_A": {"Ru": [2.42, 2.46, 2.46, 2.46, 2.66, 2.66], "Al": [3.01]}, "widening_over_the_clean_boundary_A": 0.06, "grains'_slide_from_the_start_A": 0.01, "largest_change_in_a_distance_under_3.5_A_from_the_start_A": 0.03, "guest's_Bader_charge_e": -0.52}, "notes_on_the_results": {"doubts": ["In r²SCAN and PBEsol and LAK this cell or the clean one lacks the second, refined self-consistent run, so their difference is less sure."]}}, {"guests_per_nm2": 3.75, "guests'_spacing_along_their_rows_and_between_those_A": [4.2, 6.3], "doubts": ["Some of these results are doubtful; see the notes after them."], "results": {"r²SCAN": {"specific_resistance_fOhm_m2": 1.6, "conductance_per_fOhm_m2": 0.4292, "perfect_crystal's_ballistic_conductance_per_fOhm_m2": 1.38, "percent_of_channels_reflected": 68.8, "program's_estimate_of_the_k_sum's_error_in_the_conductance_percent": 0.8}, "PBEsol": {"specific_resistance_fOhm_m2": 1.49, "conductance_per_fOhm_m2": 0.451, "perfect_crystal's_ballistic_conductance_per_fOhm_m2": 1.38, "percent_of_channels_reflected": 67.3, "program's_estimate_of_the_k_sum's_error_in_the_conductance_percent": 0.8}, "LAK": {"specific_resistance_fOhm_m2": 1.72, "conductance_per_fOhm_m2": 0.4092, "perfect_crystal's_ballistic_conductance_per_fOhm_m2": 1.38, "percent_of_channels_reflected": 70.3, "program's_estimate_of_the_k_sum's_error_in_the_conductance_percent": 0.8}}, "clean_boundary's_specific_resistance_fOhm_m2": {"r²SCAN": 0.85, "PBEsol": 0.819, "LAK": 0.901}, "added_resistance_fOhm_m2": {"r²SCAN": 0.754, "PBEsol": 0.673, "LAK": 0.818}, "added_as_percent_of_the_clean": {"r²SCAN": 89, "PBEsol": 82, "LAK": 91}, "agreement": "All 3 methods with a value have it raise the resistance, by 82% to 91%.", "in_r²SCAN": {"guest's_neighbours_within_1.25_times_its_shortest_bonds_A": {"Ru": [2.35, 2.38, 2.45, 2.47, 2.8, 2.89], "Al": [2.94]}, "widening_over_the_clean_boundary_A": 0.19, "grains'_slide_from_the_start_A": 0.07, "largest_change_in_a_distance_under_3.5_A_from_the_start_A": 0.38, "guest's_Bader_charge_e": -0.5}, "notes_on_the_results": {"doubts": ["In r²SCAN and PBEsol and LAK this cell or the clean one lacks the second, refined self-consistent run, so their difference is less sure."]}}], "the_boundary": {"about": "In r²SCAN, for the clean boundary in the periodic bicrystal. A bond joins unlike atoms within 3.23 Å. An atom is disturbed if its neighbours lie, as a root mean square, over a tenth of the shortest bond from their places in either grain.", "lattice_constants_A": [2.983, 2.983, 2.983], "energy_J_m2": 1.582, "excess_volume_A3_per_A2": 0.28, "repeat's_area_A2": 26.7, "the_boundary's_plane_is": "a mirror", "disturbed_atoms_per_nm2": 41.2, "net_bonds_missing_per_nm2": 7.5, "shortest_distances_A": {"bicrystal": {"Al–Al": 2.75, "Al–Ru": 2.34, "Ru–Ru": 2.53}, "bulk": {"Al–Al": 2.98, "Al–Ru": 2.58, "Ru–Ru": 2.98}}}, "structure_at_3.75_guests_per_nm2": {"guest's_place_among_the_atoms_between_counted_from_0": 17, "repeat_in_the_plane_A": [[4.2186, 0.0, 0.0], [2.1093, 6.328, 0.0]], "lower_crystal": {"fills_the_heights_below_A": 2.869, "vectors_A": [[4.2186, 0.0, 0.0], [-2.1093, 6.328, 0.0], [0.0, -2.8124, 0.9943]], "atoms_A": [["Ru", 2.112, 0.007, 6.101], ["Al", 2.112, -0.696, 8.587]]}, "atoms_between_A": [["Ru", 4.222, 2.118, 3.115], ["Al", 2.113, 0.714, 3.618], ["Ru", 2.113, 5.636, 4.112], ["Al", 4.222, 4.231, 4.609], ["Ru", 2.112, 2.829, 5.107], ["Al", 4.221, 1.421, 5.609], ["Ru", 2.11, 0.015, 6.097], ["Al", 2.113, 4.922, 6.618], ["Ru", 4.221, 3.541, 7.087], ["Al", 2.114, 2.128, 7.584], ["Ru", 4.223, 0.686, 8.093], ["Al", 4.232, 5.658, 8.557], ["Ru", 2.146, 4.244, 9.252], ["Al", 4.215, 2.748, 9.434], ["Ru", 2.123, 1.477, 10.154], ["Al", 4.221, 0.102, 10.572], ["Ru", 4.267, 4.807, 11.002], ["Cl", 1.882, 3.457, 11.58], ["Al", 2.139, 0.514, 12.357], ["Ru", 4.307, 2.1, 12.367], ["Ru", 4.245, 4.755, 13.701], ["Al", 0.056, 0.032, 14.053], ["Ru", 2.195, 1.406, 14.54], ["Al", 4.306, 2.679, 15.039], ["Ru", 2.2, 4.219, 15.361], ["Al", 4.3, 5.66, 16.077], ["Ru", 4.294, 0.678, 16.539], ["Al", 2.187, 2.118, 17.016], ["Ru", 4.295, 3.507, 17.479], ["Al", 2.186, 4.885, 17.961], ["Ru", 4.294, 6.318, 18.516], ["Al", 4.295, 1.41, 19.002], ["Ru", 2.185, 2.805, 19.489], ["Al", 4.295, 4.2, 19.977], ["Ru", 2.186, 5.611, 20.476], ["Al", 2.186, 0.694, 20.989], ["Ru", 4.296, 2.099, 21.485]], "upper_crystal": {"fills_the_heights_above_A": 21.726, "vectors_A": [[-4.2186, 0.0, 0.0], [2.1093, -6.328, 0.0], [0.0, 2.8124, 0.9943]], "atoms_A": [["Ru", 2.187, -0.013, 18.495], ["Al", 2.187, 0.69, 20.981]]}}, "run_times": ["r²SCAN relaxation between two leads, in our DFT code (65 atoms): 10 s on one H200.", "r²SCAN relaxation of a bicrystal and its third vector, in our DFT code, 2 runs (144 atoms): 50 to 102 s each on 32 vCPUs (AMD EPYC, AMD EPYC 9755).", "r²SCAN relaxation between two leads, in our DFT code, 2 runs (65 to 195 atoms): 105 to 547 s each on 32 vCPUs (AMD EPYC 9755, Intel Xeon).", "r²SCAN transmission in our DFT code (291 atoms): 333 s on one H100.", "PBEsol transmission in our DFT code (291 atoms): 292 s on one H100.", "LAK transmission in our DFT code (291 atoms): 407 s on one H100.", "r²SCAN transmission in our DFT code, 2 runs (97 atoms): 387 to 1,657 s each on 32 vCPUs (Intel Xeon).", "PBEsol transmission in our DFT code, 2 runs (97 atoms): 211 to 435 s each on 32 vCPUs (AMD EPYC).", "LAK transmission in our DFT code, 2 runs (97 atoms): 640 to 856 s each on 32 vCPUs (AMD EPYC, AMD EPYC 9755).", "r²SCAN relaxation of a bicrystal and its third vector, in our DFT code, 2 runs (48 atoms): 22 to 138 s each on 16 vCPUs (Intel Xeon 6975P-C)."]}